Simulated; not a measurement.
{"formula": "Hf2MoSb", "space_group": "P4/mmm", "property": "magnetic ground state among collinear orders", "method": {"name": "r²SCAN", "program": "dft", "known_error": "On metals with no moment on V to Ni or in an f shell in our tests, it told rightly whether a magnet has a net moment or is an antiferromagnet in 4 of 7, gave moments to 7 of 18 that have no magnetic order, and made weak magnets' moments several times too large. Its competing phases and elements may have used any of our builds. Put on one zero, their energies agreed within 0.13 meV per atom in nine of ten, but about one magnetic run in fifty ended in another state."}, "notes": ["The moments are spins alone, and a site's is that within a sphere whose radius is about 0.4 of its atom's shortest bond.", "The values with spin–orbit coupling rest on a further run, with no atom moved and the spins started along c. All the others leave it out."], "caution": "Some of these results are doubtful; see the notes after them.", "values": {"magnetic_order": "ferromagnetic", "kind_of_order_is_decided_in_this_method": false, "net_moment_μB_per_formula_unit": 0.26, "magnetisation_T": 0.038, "site_moments_μB": {"Hf": 0.07}, "spin_polarisation_at_fermi_level_percent": -1, "with_spin_orbit": {"net_spin_moment_μB_per_formula_unit": 0.24}, "without_it_on_the_same_k_points": {"net_spin_moment_μB_per_formula_unit": 0.25}, "list_of_orders": [{"order": "parallel spins", "energy_meV_per_magnetic_atom": 0}, {"order": "no moments", "energy_meV_per_magnetic_atom": 4.5}]}, "structure": {"cell": {"a": 3.598, "c": 6.122}, "sites": [["Hf", "2g", 0, 0, 0.2399], ["Mo", "1c", 0.5, 0.5, 0], ["Sb", "1d", 0.5, 0.5, 0.5]], "relaxed_in": "r²SCAN", "starting_structure": "a calculated one from the Alexandria database"}, "ground_state": {"method": "r²SCAN", "program": "dft", "energy_above_hull_meV_per_atom": 80}, "notes_on_the_results": {"notes": ["By their coarse meshes of k-points, the list's energies can be several meV off.", "The polarisation is averaged over about 0.1 eV, and is negative since it favours the minority spin.", "The magnetic order is undecided, since the lowest states are too close to rank with confidence. The values are for one of them. DFT often gives a metal weak moments that the real one lacks, so this one's may not be real.", "This is the lowest state found from six collinear starts. The list's distances and energies, per Hf, are from rougher runs with fewer k-points, on the structure relaxed from parallel spins. With the two compared states relaxed and with the full k-points, the best other state lies 2.1 meV per Hf higher."]}}